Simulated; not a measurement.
{"material": "Al(001) on ReB₂(10−10) (rhenium diboride structure)", "family": "metal films on borides", "design": {"metal": "Al(001)", "substrate": "ReB2(10-10)"}, "interface": "Al(001) on ReB₂(10−10) (rhenium diboride structure)", "metal_structure": "fcc", "model": "A clean film on a clean face, at 0 K. It is strained to a common cell with at least six of its atoms to a layer, and never to a smaller one or a multiple of that, even where the two lattices match, so it usually meets the face at many different sites. The work of adhesion is the work to part them, or twice the metal's surface energy if that is less. The contact angle follows from it by the Young–Dupré equation.", "method": "r²SCAN+rVV10 with PAW at 450 eV, in the DFT code. The learned potential PET-MAD searched for the face's reconstruction and the film's placing, and DFT relaxed the lowest that it found, with the ceramic's lower half held and the film's outer layers rigid. There is no dipole correction. Each material's crystal and surface energy, and an insulator's band edges, were calculated once beforehand, and aren't among this design's timed runs.", "check_against_measurements": {"summary": "The work of adhesion was compared with published wetting, mostly read at second hand (Samsonov 1973, Passerone 2006 and 2007, and others). Nearly all is of liquid drops, whose works were divided by 0.78, the median ratio of the liquids' measured tensions to the calculated surface energies. On 18 pairs, changes were 1.21 J/m² off, against 1.36 for predicting none. All 18 were calculated to wet fully, though 13 were measured at over 90°, perhaps on oxidised faces. Each value is then twice the metal's surface energy, whatever the substrate. With one disputed pair, Cu on TiB₂, the method is no better than predicting no change. The height is unchecked. Those pairs are all on TiB₂, ZrB₂ and HfB₂, so the other borides are unchecked, as are films of Sb, Bi and compounds.", "properties": {"work of adhesion": {"bar": "missed, with an error in a change of 1.21 J/m² where at most 0.45 was allowed, and 55% of signs right where 80% were needed", "least_change_taken_as_resolved": "1.3 J/m²"}}}, "caution": "Some of these results are doubtful; see the notes after them.", "work_of_adhesion_J_per_m2": 2.39, "work_to_part_J_per_m2": 3.88, "work_to_part_before_sides_relax_J_per_m2": 4.24, "work_to_part_by_PET_MAD_J_per_m2": 3.38, "given_back_as_sides_relax_J_per_m2": {"film": 0.16, "ceramic": 0.21}, "contact_angle_degrees": 0, "metal_surface_energy_J_per_m2": 1.2, "ceramic_surface_energy_mean_of_both_faces_J_per_m2": 3.74, "first_layer_above_highest_ceramic_atom_angstrom": 1.76, "first_layer_to_nearest_ceramic_atom": {"Al–Re": {"least_angstrom": 2.57, "mean_angstrom": 2.68, "film_atoms": 8, "film_atoms_near_the_least": 8, "near_means_within_angstrom": 0.35}, "Al–B": {"least_angstrom": 2.2, "mean_angstrom": 2.42, "film_atoms": 8, "film_atoms_near_the_least": 7, "near_means_within_angstrom": 0.35}}, "in_the_top_angstrom_of_a_cell_of_the_bare_face": "2 Re and 4 B", "area_angstrom2": 64.8, "film_principal_strains": [0.0642, -0.0433], "angle_as_laid_between_film_shortest_in_plane_bond_and_face_shortest_repeat_degrees": 20.2, "k_mesh": [4, 3, 1], "crystals": ["ReB₂ is indexed in P63/mmc, with a = 2.897 Å, c = 7.457 Å, as DFT relaxed it. It started from the Crystallography Open Database's entry 2310090, which PET-MAD relaxed first."], "structure_relaxed_by_PET_MAD": {"cell_angstrom": [[2.897, 7.457, 0.0], [-8.692, 0.0, 0.0], [0.0, 0.0, 27.167]], "elements": ["Re", "Re", "Re", "B", "B", "B", "B", "B", "B", "Re", "Re", "Re", "B", "B", "B", "B", "B", "B", "Re", "Re", "Re", "B", "B", "B", "B", "B", "B", "Re", "Re", "Re", "B", "B", "B", "B", "B", "B", "Re", "Re", "Re", "B", "B", "B", "B", "B", "B", "Re", "Re", "Re", "B", "B", "B", "B", "B", "B", "Re", "Re", "Re", "B", "B", "B", "B", "B", "B", "Re", "Re", "Re", "B", "B", "B", "B", "B", "B", "Al", "Al", "Al", "Al", "Al", "Al", "Al", "Al", "Al", "Al", "Al", "Al", "Al", "Al", "Al", "Al", "Al", "Al", "Al", "Al", "Al", "Al", "Al", "Al", "Al", "Al", "Al", "Al", "Al", "Al", "Al", "Al"], "positions_angstrom": [[-5.793, 1.864, 5.502], [-2.896, 1.864, 5.502], [0.001, 1.864, 5.502], [-5.793, 4.072, 5.5], [-2.896, 4.072, 5.5], [0.002, 4.072, 5.5], [-5.793, 7.113, 5.502], [-2.896, 7.113, 5.502], [0.001, 7.113, 5.502], [-4.345, 5.592, 6.213], [-1.448, 5.592, 6.213], [1.45, 5.592, 6.213], [-4.345, 3.374, 6.113], [-1.447, 3.374, 6.113], [-7.242, 3.374, 6.113], [-4.345, 0.354, 6.113], [-1.447, 0.354, 6.113], [-7.242, 0.354, 6.113], [-4.346, 1.864, 7.865], [-1.448, 1.864, 7.865], [-7.243, 1.864, 7.865], [-4.346, 4.079, 7.872], [-1.448, 4.079, 7.872], [1.449, 4.079, 7.872], [-4.346, 7.106, 7.872], [-1.448, 7.106, 7.872], [1.449, 7.106, 7.872], [-5.794, 5.593, 8.704], [-2.897, 5.593, 8.704], [-0.0, 5.593, 8.704], [-5.794, 3.37, 8.704], [-2.897, 3.37, 8.704], [0.0, 3.37, 8.704], [-5.794, 0.358, 8.704], [-2.897, 0.358, 8.704], [0.0, 0.358, 8.704], [-5.795, 1.863, 10.399], [-2.895, 1.862, 10.399], [0.001, 1.863, 10.398], [-5.798, 4.086, 10.382], [-2.896, 4.084, 10.376], [0.001, 4.084, 10.384], [-5.796, 7.101, 10.385], [-2.898, 7.101, 10.377], [0.003, 7.099, 10.383], [-4.345, 5.591, 11.212], [-1.449, 5.589, 11.212], [1.449, 5.59, 11.22], [-4.346, 3.372, 11.205], [-1.447, 3.373, 11.212], [-7.246, 3.373, 11.225], [-4.347, 0.355, 11.206], [-1.447, 0.353, 11.227], [-7.245, 0.355, 11.213], [-4.344, 1.86, 12.88], [-1.447, 1.859, 12.944], [-7.24, 1.863, 12.941], [-4.34, 4.082, 12.864], [-1.456, 4.087, 12.875], [1.448, 4.081, 12.911], [-4.336, 7.096, 12.875], [-1.454, 7.1, 12.868], [1.45, 7.099, 12.915], [-5.787, 5.586, 13.661], [-2.894, 5.591, 13.684], [-0.004, 5.587, 13.668], [-5.781, 3.395, 13.685], [-2.901, 3.398, 13.702], [-0.016, 3.402, 13.686], [-5.794, 0.335, 13.71], [-2.913, 0.323, 13.695], [0.016, 0.317, 13.692], [-2.802, 1.841, 15.337], [-1.276, 4.341, 15.559], [-4.352, 4.124, 15.399], [-5.932, 1.923, 15.378], [-0.029, 1.842, 15.442], [-4.338, -0.384, 15.411], [-4.506, 6.874, 15.504], [1.467, 5.53, 15.855], [-0.746, -0.001, 17.626], [0.779, 3.528, 17.578], [-1.802, 2.722, 17.666], [-4.3, 1.675, 17.591], [-6.862, 0.841, 17.682], [-0.348, 6.354, 17.788], [-2.907, 5.508, 17.627], [-5.43, 4.574, 17.795], [-2.53, 0.828, 19.672], [-1.081, 4.556, 19.672], [-3.616, 3.624, 19.672], [-6.151, 2.692, 19.672], [0.006, 1.76, 19.672], [-5.065, -0.104, 19.672], [-4.702, 6.42, 19.672], [1.454, 5.488, 19.672], [-0.719, -0.104, 21.667], [0.73, 3.624, 21.667], [-1.805, 2.692, 21.667], [-4.34, 1.76, 21.667], [-6.875, 0.828, 21.667], [-0.356, 6.42, 21.667], [-2.892, 5.488, 21.667], [-5.427, 4.556, 21.667]]}, "structure_relaxed_by_DFT": {"cell_angstrom": [[2.897, 7.457, 0.0], [-8.692, 0.0, 0.0], [0.0, 0.0, 27.167]], "elements": ["Re", "Re", "Re", "B", "B", "B", "B", "B", "B", "Re", "Re", "Re", "B", "B", "B", "B", "B", "B", "Re", "Re", "Re", "B", "B", "B", "B", "B", "B", "Re", "Re", "Re", "B", "B", "B", "B", "B", "B", "Re", "Re", "Re", "B", "B", "B", "B", "B", "B", "Re", "Re", "Re", "B", "B", "B", "B", "B", "B", "Re", "Re", "Re", "B", "B", "B", "B", "B", "B", "Re", "Re", "Re", "B", "B", "B", "B", "B", "B", "Al", "Al", "Al", "Al", "Al", "Al", "Al", "Al", "Al", "Al", "Al", "Al", "Al", "Al", "Al", "Al", "Al", "Al", "Al", "Al", "Al", "Al", "Al", "Al", "Al", "Al", "Al", "Al", "Al", "Al", "Al", "Al"], "positions_angstrom": [[-5.793, 1.864, 5.502], [-2.896, 1.864, 5.502], [0.001, 1.864, 5.502], [-5.793, 4.072, 5.5], [-2.896, 4.072, 5.5], [0.002, 4.072, 5.5], [-5.793, 7.113, 5.502], [-2.896, 7.113, 5.502], [0.001, 7.113, 5.502], [-4.345, 5.592, 6.213], [-1.448, 5.592, 6.213], [1.45, 5.592, 6.213], [-4.345, 3.374, 6.113], [-1.447, 3.374, 6.113], [-7.242, 3.374, 6.113], [-4.345, 0.354, 6.113], [-1.447, 0.354, 6.113], [-7.242, 0.354, 6.113], [-4.346, 1.864, 7.865], [-1.448, 1.864, 7.865], [-7.243, 1.864, 7.865], [-4.346, 4.079, 7.872], [-1.448, 4.079, 7.872], [1.449, 4.079, 7.872], [-4.346, 7.106, 7.872], [-1.448, 7.106, 7.872], [1.449, 7.106, 7.872], [-5.794, 5.593, 8.704], [-2.897, 5.593, 8.704], [0.0, 5.593, 8.704], [-5.794, 3.37, 8.704], [-2.897, 3.37, 8.704], [0.0, 3.37, 8.704], [-5.794, 0.358, 8.704], [-2.897, 0.358, 8.704], [0.0, 0.358, 8.704], [-5.798, 1.865, 10.409], [-2.895, 1.861, 10.41], [-0.001, 1.863, 10.411], [-5.799, 4.089, 10.382], [-2.896, 4.086, 10.376], [-0.001, 4.086, 10.383], [-5.796, 7.096, 10.383], [-2.899, 7.097, 10.376], [0.002, 7.094, 10.382], [-4.343, 5.593, 11.212], [-1.454, 5.589, 11.213], [1.447, 5.591, 11.223], [-4.344, 3.369, 11.203], [-1.449, 3.368, 11.218], [-7.246, 3.372, 11.229], [-4.35, 0.356, 11.204], [-1.449, 0.353, 11.229], [-7.245, 0.357, 11.217], [-4.349, 1.861, 12.888], [-1.446, 1.854, 12.931], [-7.25, 1.87, 12.931], [-4.343, 4.077, 12.863], [-1.459, 4.076, 12.889], [1.438, 4.079, 12.919], [-4.338, 7.106, 12.888], [-1.456, 7.103, 12.866], [1.454, 7.101, 12.919], [-5.787, 5.584, 13.637], [-2.899, 5.59, 13.675], [-0.013, 5.596, 13.643], [-5.79, 3.396, 13.684], [-2.9, 3.371, 13.698], [-0.009, 3.396, 13.721], [-5.796, 0.353, 13.701], [-2.909, 0.324, 13.687], [0.004, 0.325, 13.717], [-2.756, 1.791, 15.313], [-1.176, 4.385, 15.6], [-4.291, 4.072, 15.382], [-5.956, 1.942, 15.334], [-0.01, 1.85, 15.408], [-4.405, -0.355, 15.399], [-4.611, 6.783, 15.581], [1.465, 5.541, 15.837], [-0.776, 0.04, 17.582], [0.806, 3.564, 17.569], [-1.794, 2.769, 17.631], [-4.324, 1.767, 17.563], [-6.872, 0.84, 17.641], [-0.348, 6.39, 17.718], [-2.889, 5.532, 17.524], [-5.418, 4.646, 17.724], [-2.525, 0.86, 19.617], [-1.076, 4.588, 19.617], [-3.611, 3.656, 19.617], [-6.146, 2.724, 19.617], [0.01, 1.792, 19.617], [-5.06, -0.072, 19.617], [-4.698, 6.452, 19.617], [1.459, 5.52, 19.617], [-0.714, -0.072, 21.612], [0.735, 3.656, 21.612], [-1.8, 2.724, 21.612], [-4.335, 1.792, 21.612], [-6.87, 0.86, 21.612], [-0.352, 6.452, 21.612], [-2.887, 5.52, 21.612], [-5.422, 4.588, 21.612]]}, "work_of_adhesion_is_capped": "The calculated work to part is larger than the metal's own work of cohesion, so the work of adhesion is the latter. The work to part is the interface's, and a margin of under about 0.1 J/m² doesn't settle which would break first.", "notes_on_the_results": {"warnings": ["The first layer's atoms have moved sideways against one another by 0.6 Å in rms, so that layer has turned or rearranged under the rest of the film, and the results are for that structure. In PET-MAD this placing takes 3.38 J/m² to part, against a median of 3.38 for all 16."]}, "run_times": ["search of a film's placings with PET-MAD (104 atoms): 95 s on 16 vCPUs (AMD EPYC).", "r²SCAN+rVV10 relaxation of a slab, 5 runs (32 to 104 atoms): 15 to 163 s each on 16 vCPUs (AMD EPYC)."]}